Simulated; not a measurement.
{"material": "amorphous SiO₂/largely crystalline HfO₂ with an oxide layer of 75% Mg and 25% Y", "family": "dipole layers between amorphous silica and largely crystalline hafnia", "design": {"dopant": "Mg", "codopant": "Y", "share": 25}, "added_cations_1e14_per_cm2": {"Mg": 5.44, "Y": 1.81}, "method": "Learned potentials made this structure. NEP89 quenched the two films, and PET-MAD relaxed them, and then, with every mass set to 25 u, melted the middle of the stack at 5000 K, held it at 3200 K for 4.5 ps, cooled it to 1400 K in 9 ps and then to 100 K, and relaxed it. r²SCAN at 500 eV (PAW, Γ point, dipole correction) then relaxed it for up to 12 steps, towards 0.12 eV/Å. Atoms tagged 0 stayed where the potentials put them, and those tagged 2 moved as one body. The undoped stacks' and crystalline oxides' values were calculated beforehand in the DFT code, with the same PAW files. A threshold shift is the vacuum step of a blank, which is the same stack with a layer of HfO₂, less this stack's.", "check_against_measurements": "This method missed its check: for six elements, differences between mean shifts were 0.32 V off, where 0.25 was allowed and predicting no change gives 0.44. That supports a large change's direction, and not its size. The other quantities are unchecked. Measured with Y alone, in other stacks: −0.14 V for 0.1 nm of its oxide, and −0.22 V for 0.7 nm (Zheng et al., IEEE Transactions on Electron Devices, 2022).", "limits": "There is no silicon channel, gate metal or fixed charge, and the layer was put at the interface by hand. The potentials have no explicit long-range electrostatics. PET-MAD's energies favour large dipoles more than r²SCAN's do, so it probably exaggerates differences between layers. The slab's free faces can set its gap. The melt's height is fixed by an assumed volume for each oxide, which the added thickness mostly repeats.", "note": "This is one small glass. Its step scatters from glass to glass by 0.6 to 1.2 V, depending on the layer, so only the mean of many is a prediction. A state's shares are as the DFT code divides it among the atoms, and another division would give other shares.", "zero_of_the_shifts": "The blank only adds HfO₂ to HfO₂, which should shift nothing, yet its vacuum step lies 0.26 ± 0.05 V from that of the stack with no layer, for an unknown cause. So the zero of these shifts is unsure by about that much, and those from the blank were mostly more negative than the measured ones.", "threshold_shift_of_all_cells_V": {"mean": -0.3, "standard_error": 0.068, "cells": 128, "mean_from_the_stack_with_no_layer": -0.035}, "r2SCAN": {"vacuum_step_hafnia_less_silica_eV": -1.635, "slab_gap_eV": 3.39, "highest_filled_state_shares": {"O": 0.94, "Si": 0.02, "Hf": 0.0, "Mg": 0.04, "Y": 0.0}, "lowest_empty_state_shares": {"O": 0.4, "Si": 0.0, "Hf": 0.6, "Mg": 0.0, "Y": 0.0}, "threshold_shift_V": -0.055, "largest_force_left_eV_per_angstrom": 0.058, "dopants": {"Mg": {"effective_coordination_number": 3.93, "oxygen_bond_angstrom": 2.011, "share_of_its_oxygens_on_Si": 0.5, "share_of_its_oxygens_on_Hf": 0.44}, "Y": {"effective_coordination_number": 5.62, "oxygen_bond_angstrom": 2.279, "share_of_its_oxygens_on_Si": 0.5, "share_of_its_oxygens_on_Hf": 0.5}}, "Si_O_Si_bridges": 40, "oxygens_on_one_Si": 15, "O_O_bonds": 0}, "structure_from_the_learned_potentials": {"cell_angstrom": [10.5, 10.5, 28.0], "elements": "O O O O O O O O O Si O O Si Si O Si Si Si O O O O O O O Si O O O O O Si O O O O O O O O O O Si Si Si O Si O O O Si O O O Si Si O O Si Si Si O Si O Si Si O O Si O Si Si O Hf O O O O O O O Hf Hf O O O Hf Hf O Hf O O O Hf Hf O Hf O O O Hf O O O O O O Hf O O O O Hf O O Hf O Hf Hf O O O O Hf O Hf O O O O O Hf O Hf Hf O Hf Hf O Hf O Hf O O Mg O Y Mg Mg Mg O O Y O O Mg O O Mg O O", "tags": "10010001001010111010110111011000110111100011001000000010111011111011000022212112122111212112221111111212121121222111112212211211122222122122212211111111111111111", "positions_angstrom": [[1.335, 4.413, 12.14], [7.977, 2.748, 6.733], [0.426, 9.484, 7.316], [2.944, 0.468, 12.934], [2.584, 2.646, 5.606], [4.185, 0.449, 6.067], [9.515, 9.741, 5.129], [1.555, 5.624, 9.709], [2.039, 4.202, 7.632], [7.746, 1.691, 7.929], [0.526, 9.804, 12.074], [6.371, 1.012, 7.472], [2.835, 0.89, 9.277], [0.568, 9.525, 5.689], [4.592, 4.673, 13.004], [5.253, 4.928, 9.508], [1.429, 5.82, 11.302], [9.56, 9.828, 8.103], [4.755, 0.964, 9.552], [1.297, 8.131, 5.192], [8.582, 6.242, 9.922], [3.123, 9.789, 9.499], [8.597, 4.931, 5.492], [8.664, 8.387, 11.634], [7.298, 2.148, 9.418], [1.335, 4.438, 13.833], [0.085, 3.268, 6.104], [5.003, 7.235, 13.05], [5.316, 5.905, 10.786], [8.351, 9.051, 7.348], [9.152, 0.88, 7.933], [5.559, 10.349, 6.725], [2.176, 3.048, 14.011], [7.879, 6.063, 12.426], [2.138, 6.81, 7.367], [2.231, 1.817, 10.363], [9.781, 9.646, 9.702], [6.247, 1.835, 11.695], [2.276, 5.598, 14.492], [9.245, 4.48, 8.076], [2.243, 1.184, 7.758], [7.773, 6.522, 7.443], [8.91, 6.726, 11.454], [1.625, 10.058, 13.32], [9.147, 3.828, 6.567], [1.614, 5.299, 5.309], [5.851, 2.102, 10.168], [8.038, 7.598, 5.106], [1.598, 0.23, 5.356], [6.657, 4.666, 8.702], [1.607, 3.85, 6.114], [4.051, 5.562, 8.626], [10.165, 6.702, 6.472], [6.602, 9.758, 5.585], [7.4, 1.211, 12.704], [1.216, 6.734, 6.032], [1.216, 0.158, 17.013], [2.852, 6.471, 11.752], [4.786, 9.684, 9.516], [2.69, 1.112, 6.189], [4.388, 6.017, 12.138], [0.051, 6.605, 11.633], [9.569, 9.739, 11.33], [5.633, 9.122, 10.696], [0.07, 0.54, 15.755], [8.066, 5.465, 8.623], [4.922, 3.409, 9.999], [8.599, 0.463, 11.831], [8.619, 6.443, 6.07], [5.19, 9.317, 7.957], [2.451, 5.576, 8.38], [8.099, 9.102, 5.736], [5.456, 3.858, 21.077], [3.986, 7.358, 22.464], [2.69, 2.112, 22.839], [4.333, 0.701, 17.784], [5.132, 9.108, 22.89], [7.754, 5.234, 15.24], [0.785, 0.541, 14.327], [7.985, 3.86, 20.887], [6.724, 2.011, 19.181], [6.572, 5.608, 21.367], [1.321, 2.111, 21.364], [9.33, 1.951, 18.923], [1.638, 7.326, 17.193], [7.291, 8.005, 14.331], [1.323, 9.11, 21.362], [0.416, 5.528, 17.566], [10.384, 2.108, 22.891], [8.118, 0.415, 18.816], [2.124, 8.755, 14.098], [2.691, 9.113, 22.836], [2.689, 5.614, 22.838], [3.986, 0.358, 22.467], [8.406, 3.704, 18.681], [2.066, 2.168, 19.165], [2.988, 3.988, 18.723], [5.068, 5.727, 15.516], [6.908, 5.527, 19.061], [4.657, 3.722, 17.495], [2.606, 0.308, 18.699], [2.736, 7.36, 20.879], [1.442, 9.083, 19.18], [5.13, 5.608, 22.889], [9.261, 9.12, 18.76], [7.94, 5.611, 22.843], [4.315, 7.462, 17.223], [5.774, 2.025, 17.102], [0.206, 3.861, 21.077], [6.74, 9.145, 19.249], [0.207, 7.36, 21.076], [10.384, 9.11, 22.89], [9.236, 7.36, 22.469], [6.519, 0.026, 13.446], [9.454, 5.591, 19.09], [5.546, 5.786, 17.456], [9.666, 9.664, 15.937], [0.237, 8.817, 17.439], [3.984, 3.857, 22.467], [7.986, 0.36, 20.885], [9.661, 4.119, 17.09], [7.942, 2.112, 22.844], [7.987, 7.359, 20.885], [8.758, 3.515, 15.228], [1.615, 5.605, 19.259], [6.573, 2.11, 21.369], [3.919, 9.138, 19.008], [7.34, 3.261, 16.961], [2.028, 4.344, 17.069], [2.735, 0.36, 20.881], [5.458, 0.36, 21.077], [9.238, 0.358, 22.468], [0.207, 0.36, 21.073], [1.321, 5.611, 21.363], [2.945, 7.371, 18.788], [5.132, 2.109, 22.894], [6.574, 9.109, 21.367], [5.388, 9.239, 17.6], [5.46, 7.359, 21.076], [9.236, 3.859, 22.471], [7.941, 9.112, 22.842], [8.222, 7.239, 18.795], [2.733, 3.86, 20.883], [10.383, 5.61, 22.892], [4.575, 0.389, 14.18], [9.581, 7.116, 17.059], [3.624, 7.486, 14.937], [6.569, 6.036, 13.89], [2.346, 2.265, 12.216], [7.072, 9.709, 15.159], [4.971, 9.427, 15.571], [10.343, 4.397, 14.386], [3.901, 3.944, 15.027], [5.02, 2.01, 15.266], [6.889, 7.458, 17.242], [6.58, 8.538, 12.449], [9.665, 1.793, 15.974], [7.947, 2.308, 13.739], [8.244, 7.043, 15.636], [6.951, 0.19, 17.042], [4.152, 5.718, 18.976]]}, "structure_after_r2SCAN": {"cell_angstrom": [10.5, 10.5, 28.0], "elements": "O O O O O O O O O Si O O Si Si O Si Si Si O O O O O O O Si O O O O O Si O O O O O O O O O O Si Si Si O Si O O O Si O O O Si Si O O Si Si Si O Si O Si Si O O Si O Si Si O Hf O O O O O O O Hf Hf O O O Hf Hf O Hf O O O Hf Hf O Hf O O O Hf O O O O O O Hf O O O O Hf O O Hf O Hf Hf O O O O Hf O Hf O O O O O Hf O Hf Hf O Hf Hf O Hf O Hf O O Mg O Y Mg Mg Mg O O Y O O Mg O O Mg O O", "tags": "10010001001010111010110111011000110111100011001000000010111011111011000022212112122111212112221111111212121121222111112212211211122222122122212211111111111111111", "positions_angstrom": [[1.132, 4.316, 12.059], [7.977, 2.748, 6.733], [0.426, 9.484, 7.316], [2.802, 0.242, 12.867], [2.584, 2.646, 5.606], [4.185, 0.449, 6.067], [9.515, 9.741, 5.129], [1.49, 5.605, 9.669], [2.039, 4.202, 7.632], [7.746, 1.691, 7.929], [0.412, 9.648, 11.992], [6.371, 1.012, 7.472], [2.805, 0.826, 9.255], [0.568, 9.525, 5.689], [4.419, 4.458, 12.865], [5.244, 4.88, 9.476], [1.318, 5.735, 11.262], [9.56, 9.828, 8.103], [4.672, 0.91, 9.502], [1.297, 8.131, 5.192], [8.57, 6.23, 9.915], [3.063, 9.717, 9.458], [8.597, 4.931, 5.492], [8.543, 8.28, 11.636], [7.261, 2.119, 9.422], [1.131, 4.277, 13.742], [0.085, 3.268, 6.104], [4.881, 7.037, 13.008], [5.287, 5.808, 10.786], [8.351, 9.051, 7.348], [9.152, 0.88, 7.933], [5.559, 10.349, 6.725], [1.93, 2.862, 13.904], [7.84, 5.878, 12.391], [2.138, 6.81, 7.367], [2.148, 1.72, 10.335], [9.69, 9.551, 9.682], [6.095, 1.672, 11.629], [2.107, 5.399, 14.391], [9.245, 4.48, 8.076], [2.243, 1.184, 7.758], [7.773, 6.522, 7.443], [8.849, 6.634, 11.467], [1.484, 9.84, 13.25], [9.147, 3.828, 6.567], [1.614, 5.299, 5.309], [5.783, 2.041, 10.108], [8.038, 7.598, 5.106], [1.598, 0.23, 5.356], [6.657, 4.666, 8.702], [1.607, 3.85, 6.114], [4.051, 5.562, 8.626], [10.165, 6.702, 6.472], [6.602, 9.758, 5.585], [7.252, 1.039, 12.613], [1.216, 6.734, 6.032], [0.968, -0.118, 16.869], [2.755, 6.342, 11.717], [4.717, 9.624, 9.492], [2.69, 1.112, 6.189], [4.271, 5.847, 12.068], [-0.013, 6.571, 11.643], [9.449, 9.616, 11.29], [5.531, 9.043, 10.686], [-0.154, 0.28, 15.617], [8.066, 5.465, 8.623], [4.878, 3.354, 9.906], [8.493, 0.356, 11.761], [8.619, 6.443, 6.07], [5.19, 9.317, 7.957], [2.451, 5.576, 8.38], [8.099, 9.102, 5.736], [5.165, 3.534, 20.889], [3.695, 7.035, 22.276], [2.399, 1.788, 22.651], [4.093, 0.409, 17.617], [4.842, 8.785, 22.702], [7.539, 4.989, 15.147], [0.626, 0.334, 14.227], [7.694, 3.536, 20.699], [6.455, 1.698, 19.006], [6.281, 5.285, 21.18], [1.03, 1.788, 21.176], [9.07, 1.643, 18.788], [1.409, 7.044, 17.011], [7.143, 7.786, 14.219], [1.032, 8.787, 21.174], [0.185, 5.225, 17.376], [10.093, 1.785, 22.703], [7.872, 0.109, 18.651], [1.93, 8.522, 14.02], [2.4, 8.79, 22.649], [2.398, 5.291, 22.65], [3.695, 0.035, 22.279], [8.16, 3.401, 18.539], [1.808, 1.858, 18.978], [2.728, 3.676, 18.531], [4.875, 5.444, 15.368], [6.657, 5.212, 18.901], [4.409, 3.415, 17.328], [2.362, 0.006, 18.526], [2.445, 7.037, 20.692], [1.182, 8.776, 18.999], [4.84, 5.284, 22.701], [9.004, 8.824, 18.571], [7.649, 5.288, 22.655], [4.095, 7.173, 17.072], [5.54, 1.736, 16.944], [-0.085, 3.537, 20.89], [6.475, 8.847, 19.07], [-0.084, 7.037, 20.888], [10.093, 8.786, 22.702], [8.946, 7.036, 22.282], [6.419, -0.17, 13.356], [9.208, 5.298, 18.924], [5.317, 5.486, 17.298], [9.45, 9.389, 15.747], [-0.001, 8.524, 17.268], [3.694, 3.534, 22.28], [7.695, 0.036, 20.697], [9.457, 3.775, 16.991], [7.651, 1.788, 22.656], [7.696, 7.035, 20.697], [8.557, 3.289, 15.134], [1.352, 5.284, 19.067], [6.282, 1.787, 21.181], [3.66, 8.837, 18.837], [7.098, 3.0, 16.811], [1.796, 4.046, 16.876], [2.444, 0.037, 20.693], [5.167, 0.037, 20.889], [8.947, 0.035, 22.28], [-0.084, 0.036, 20.885], [1.03, 5.288, 21.176], [2.699, 7.065, 18.609], [4.841, 1.785, 22.706], [6.283, 8.786, 21.179], [5.144, 8.953, 17.433], [5.169, 7.035, 20.888], [8.945, 3.536, 22.283], [7.65, 8.789, 22.654], [7.985, 6.929, 18.625], [2.442, 3.537, 20.695], [10.092, 5.287, 22.704], [4.446, 0.117, 14.043], [9.366, 6.826, 16.913], [3.432, 7.232, 14.82], [6.418, 5.809, 13.768], [2.122, 2.008, 12.183], [6.978, 9.479, 15.056], [4.791, 9.158, 15.411], [10.162, 4.256, 14.366], [3.723, 3.678, 14.858], [4.826, 1.746, 15.1], [6.668, 7.147, 17.085], [6.45, 8.362, 12.379], [9.396, 1.501, 15.823], [7.765, 2.164, 13.625], [8.081, 6.785, 15.479], [6.732, -0.086, 16.886], [3.891, 5.408, 18.796]]}, "run_times": ["melt and quench of 2 cells with the learned potential PET-MAD, 64 runs (161 atoms): 2,203 to 5,291 s each on 4 vCPUs (AMD EPYC, Intel Xeon).", "r²SCAN relaxation, 128 runs (161 atoms): 107 to 1,640 s each on 16 vCPUs (AMD EPYC, Intel Xeon).", "HSE06 single point, 4 runs (161 atoms): 355 to 599 s each on 16 vCPUs (AMD EPYC)."]}